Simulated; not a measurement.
{"formula": "Ba2Mn2As2O", "space_group": "C2/m", "property": "electric field gradients and quadrupole couplings", "method": {"name": "r²SCAN", "program": "dft", "known_error": "In our tests on 74 crystals, none a known magnet or with a U, 83 quadrupole couplings lay typically 10% from the measured ones, but small ones can be far off, and in four salts with nearly degenerate d orbitals Fe's Mössbauer splittings were mostly 1.6 to 3 times too large."}, "notes": ["The gradients are for atoms at rest. Vzz is the tensor's principal value of largest size. A coupling is the size of eQVzz/h, for the isotope's tabulated quadrupole moment Q (Stone, IAEA, INDC(NDS)-0833, 2021).", "The gradients are those of the magnetic state, whose order, uneven filling of the orbitals or slight distortion can give a site a gradient or an asymmetry that the structure's symmetry forbids. Where it makes a site's atoms differ, the largest is given. An NQR line leaves out the hyperfine field of that order, which would split it.", "The remaining notes are on the crystal's structure and ground state.", "r²SCAN can choose the wrong magnetic order, or give one to a crystal that really has none."], "caution": "Some of these results are doubtful; see the notes after them.", "values": {"sites": {"Ba": {"Vzz_1e21_V_per_m2": 4.17, "asymmetry": 0.18, "isotope": "137Ba", "quadrupole_coupling_size_MHz": 23.8, "highest_NQR_line_MHz": 12.0}, "Mn": {"Vzz_1e21_V_per_m2": -1.7, "asymmetry": 0.82, "isotope": "55Mn", "quadrupole_coupling_size_MHz": 13.5, "highest_NQR_line_MHz": 3.69}, "As": {"Vzz_1e21_V_per_m2": -1.49, "asymmetry": 0.01, "Vzz_axis": "along a", "isotope": "75As", "quadrupole_coupling_size_MHz": 11.2, "highest_NQR_line_MHz": 5.59}, "O": {"Vzz_1e21_V_per_m2": 2.98, "asymmetry": 0.04, "isotope": "17O", "quadrupole_coupling_size_MHz": 1.84, "highest_NQR_line_MHz": 0.553}}}, "structure": {"cell": {"a": 12.037, "b": 4.199, "c": 7.53, "beta": 121.79}, "sites": [["Ba", "4i", 0.4509, 0, 0.7035], ["Mn", "4i", 0.1865, 0, 0.0678], ["As", "4i", 0.1895, 0, 0.7304], ["O", "2a", 0, 0, 0]], "relaxed_in": "r²SCAN", "starting_structure": "a calculated one from the Materials Project"}, "ground_state": {"method": "r²SCAN", "program": "dft", "energy_above_hull_meV_per_atom": 0, "magnetic_order": "antiferromagnetic"}, "notes_on_the_results": {"notes": ["By Löwdin's projections, As's p orbital along the axis of Vzz holds 1.39 electrons, and the two across it 1.41 each on average. These counts move charge from anions to cations, so they compare only between sites with like neighbours, and to about 0.03 electron. So small an imbalance says little about the gradient.", "Where the asymmetry is near 1, Vzz's sign and axis say little.", "The remaining notes are on the crystal's structure and ground state.", "Without a U, the gap in r²SCAN of a compound with moments on an open d shell can be several times too narrow."]}, "run_times": {"this_property": ["r²SCAN single point with electric field gradients (7 atoms, 240 k-points, spin-polarised): 40 s on 4 vCPUs (AMD EPYC).", "r²SCAN single point (7 atoms, 240 k-points, spin-polarised): 57 s on 4 vCPUs (AMD EPYC).", "Together these used 6.5 vCPU-minutes."]}}